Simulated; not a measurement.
{"material": "amorphous Al₀.₆Si₀.₄O₀.₃₈N₀.₈₈ on GaSb", "family": "amorphous insulators on silicon, germanium and other cubic channels", "design": {"channel": "GaSb", "host": "Al", "guest": "Si", "share": 0.4, "nitrogen": 0.7}, "what": "one periodic stack of amorphous Al₀.₆Si₀.₄O₀.₃₈N₀.₈₈ and GaSb(001), with two interfaces", "formula": "Al54Ga48N86O36Sb40Si36", "method": "A stack is periodic, with two abrupt interfaces on GaSb(001), and has no native oxide, interlayer, hydrogen or fixed charge. Both of the channel's faces end in Ga. The insulator has just enough extra anions to take the electrons of the faces' cut bonds. The insulator was melted and quenched between the faces by the learned potential PET-MAD, with every mass set to 25 u, under restraints that keep the channel whole, its back bonds free of anions, the anions apart and the film unpolarised. Then r²SCAN relaxed it for up to about eight steps at one k-point, with the channel's inner planes held, and lined up the two sides by the potentials at their atoms. The insulator's edges are medians over 6 cells of the glass alone, which PET-MAD quenched and r²SCAN relaxed. They are from PBE0 with 1/ε∞ of exact exchange, in one snapshot of PET-MAD's zero-point and 300 K vibrations. The channel's edges are HSE06's at r²SCAN's lattice, with the valence edge raised as spin–orbit coupling raises r²SCAN's. The code is our DFT code, but for the channel's lattice and spin–orbit shift and the glass's ε∞, which are VASP's.", "check_against_measurements": {"summary": "This method failed its check, against internal photoemission from one group on 12 channels and photoemission from seven groups on silicon. Between channels, a change in the insulator's conduction edge over the channel's valence edge was 0.68 eV off (root mean square), where 0.5 was allowed and predicting no change gives 0.70. A change of insulator was 0.69 eV off for electrons, against 0.64, and 0.87 for holes, against 0.92. Without silica, both were about twice as far off as predicting no change. Against internal photoemission, the conduction edges of insulators other than silica lay 0.5 eV too low on silicon, on average, and 0.5 eV too high on germanium. Barriers for holes were 0.7 eV too high on average, and Al₂O₃'s and HfO₂'s on silicon 0.9 to 2.3 eV too high. Nine of the alloy channels weren't compared, SiGe among them. The channel's gap, which the barrier for electrons subtracts, is unchecked, as are the density, the permittivity and the bonds.", "properties": {}}, "caveats": ["The potential feels no long-range field, and it sets where the ions near the interface end up, and so the interface's dipole. Melting eight pairs again in r²SCAN moved their mean barriers by up to 0.7 eV, and the standard errors leave that out.", "A stack has a gap if r²SCAN gives it over 0.3 eV at its one k-point. The others are averaged in, and the mean is unsound if they are the majority.", "By our own rule, a cell is partly crystallised if its cations' strongest Bragg peak is over half a perfect crystal's. Glassy ones have 0.15 to 0.4 of it, and some lie between.", "The hybrid's gaps of these glasses can miss those of real films by about 2 eV either way. Silica's is 9.9 eV against a measured 8.9 (Afanas'ev and Stesmans, 2000)."], "this_stack": {"electron_barrier_ev": 2.342, "hole_barrier_ev": 2.11, "r2scan_gap_at_one_k_point_ev": 0.074}, "mean_of_all_stacks": {"electron_barrier_ev": 2.067, "hole_barrier_ev": 2.385, "percent_with_a_gap": 70.0}, "partly_crystallised": false, "strongest_bragg_peak_of_the_cations": 0.153, "mean_atom_of_the_channel_faces": {"bonds_to_insulator_anions": 1.75, "bonds_to_insulator_cations": 0.312, "bonds_along_the_face": 0.125, "share_with_under_four_bonds": 0.25}, "largest_force_left_ev_angstrom": 0.075, "quench_ps": 13.8, "structure_from_learned_potential": {"lattice_angstrom": [[12.272, 0.0, 0.0], [0.0, 12.272, 0.0], [0.0, 0.0, 34.188]], "sites_fractional": [["Ga", 0.1082, 0.03, 0.469], ["Ga", 0.2287, 0.256, 0.445], ["Ga", 0.044, 0.5675, 0.4442], ["Ga", 0.2452, 0.7301, 0.4544], ["Ga", 0.5225, 0.0438, 0.4456], ["Ga", 0.7261, 0.2186, 0.4418], ["Ga", 0.5519, 0.4976, 0.4579], ["Ga", 0.7054, 0.7479, 0.4596], ["Sb", 0.1187, 0.3959, 0.4033], ["Sb", 0.3706, 0.1378, 0.4025], ["Sb", 0.136, 0.8813, 0.4094], ["Sb", 0.3877, 0.6134, 0.4112], ["Sb", 0.6327, 0.3772, 0.3993], ["Sb", 0.889, 0.1082, 0.4112], ["Sb", 0.6226, 0.8841, 0.4047], ["Sb", 0.8636, 0.6418, 0.4111], ["Ga", 0.9906, 0.2464, 0.362], ["Ga", 0.2504, 0.0013, 0.3597], ["Ga", 0.9992, 0.7589, 0.3633], ["Ga", 0.2607, 0.507, 0.36], ["Ga", 0.4998, 0.2561, 0.3579], ["Ga", 0.7594, 0.0036, 0.3607], ["Ga", 0.4957, 0.7477, 0.362], ["Ga", 0.7579, 0.5078, 0.3595], ["Sb", 0.125, 0.125, 0.3141], ["Sb", 0.375, 0.375, 0.3141], ["Sb", 0.125, 0.625, 0.3141], ["Sb", 0.375, 0.875, 0.3141], ["Sb", 0.625, 0.125, 0.3141], ["Sb", 0.875, 0.375, 0.3141], ["Sb", 0.625, 0.625, 0.3141], ["Sb", 0.875, 0.875, 0.3141], ["Ga", 0.0, 0.0, 0.2692], ["Ga", 0.25, 0.25, 0.2692], ["Ga", 0.0, 0.5, 0.2692], ["Ga", 0.25, 0.75, 0.2692], ["Ga", 0.5, 0.0, 0.2692], ["Ga", 0.75, 0.25, 0.2692], ["Ga", 0.5, 0.5, 0.2692], ["Ga", 0.75, 0.75, 0.2692], ["Sb", 0.125, 0.375, 0.2243], ["Sb", 0.375, 0.125, 0.2243], ["Sb", 0.125, 0.875, 0.2243], ["Sb", 0.375, 0.625, 0.2243], ["Sb", 0.625, 0.375, 0.2243], ["Sb", 0.875, 0.125, 0.2243], ["Sb", 0.625, 0.875, 0.2243], ["Sb", 0.875, 0.625, 0.2243], ["Ga", 0.0, 0.25, 0.1795], ["Ga", 0.25, 0.0, 0.1795], ["Ga", 0.0, 0.75, 0.1795], ["Ga", 0.25, 0.5, 0.1795], ["Ga", 0.5, 0.25, 0.1795], ["Ga", 0.75, 0.0, 0.1795], ["Ga", 0.5, 0.75, 0.1795], ["Ga", 0.75, 0.5, 0.1795], ["Sb", 0.125, 0.125, 0.1346], ["Sb", 0.375, 0.375, 0.1346], ["Sb", 0.125, 0.625, 0.1346], ["Sb", 0.375, 0.875, 0.1346], ["Sb", 0.625, 0.125, 0.1346], ["Sb", 0.875, 0.375, 0.1346], ["Sb", 0.625, 0.625, 0.1346], ["Sb", 0.875, 0.875, 0.1346], ["Ga", 0.9884, 0.0143, 0.0902], ["Ga", 0.2543, 0.2432, 0.0871], ["Ga", 0.0037, 0.5036, 0.0877], ["Ga", 0.242, 0.7569, 0.0895], ["Ga", 0.5075, 0.9934, 0.0871], ["Ga", 0.7451, 0.2568, 0.0887], ["Ga", 0.5051, 0.4972, 0.0915], ["Ga", 0.7446, 0.7504, 0.087], ["Sb", 0.1448, 0.3868, 0.043], ["Sb", 0.3928, 0.1246, 0.0426], ["Sb", 0.1294, 0.9083, 0.0499], ["Sb", 0.3835, 0.6275, 0.0512], ["Sb", 0.6402, 0.3971, 0.0442], ["Sb", 0.8646, 0.1463, 0.0374], ["Sb", 0.6294, 0.8716, 0.0367], ["Sb", 0.8869, 0.6435, 0.0432], ["Ga", 0.9647, 0.3256, 0.0103], ["Ga", 0.2803, 0.9907, 0.9955], ["Ga", 0.9864, 0.8121, 0.0042], ["Ga", 0.3176, 0.4764, 0.002], ["Ga", 0.5249, 0.2617, 0.0014], ["Ga", 0.819, 0.93, 0.9921], ["Ga", 0.4685, 0.754, 0.9953], ["Ga", 0.7809, 0.5157, 0.9939], ["N", 0.2174, 0.1753, 0.7213], ["Al", 0.2392, 0.2463, 0.6713], ["Si", 0.7117, 0.9683, 0.9122], ["Si", 0.2127, 0.8987, 0.6415], ["Si", 0.6084, 0.2887, 0.4991], ["Al", 0.9132, 0.2781, 0.5903], ["Si", 0.2433, 0.9643, 0.9035], ["Si", 0.5609, 0.1519, 0.9234], ["O", 0.3555, 0.8947, 0.9055], ["O", 0.695, 0.5788, 0.9544], ["O", 0.2254, 0.37, 0.6523], ["Si", 0.5056, 0.6599, 0.856], ["N", 0.7544, 0.0096, 0.8638], ["Al", 0.7697, 0.2678, 0.8806], ["N", 0.547, 0.8804, 0.6943], ["Si", 0.9242, 0.3481, 0.7458], ["N", 0.8417, 0.2357, 0.9305], ["N", 0.6023, 0.825, 0.6204], ["Si", 0.7336, 0.6771, 0.7795], ["N", 0.0883, 0.7693, 0.9656], ["N", 0.0646, 0.8691, 0.8053], ["N", 0.1201, 0.6574, 0.4768], ["Si", 0.4567, 0.9698, 0.6736], ["N", 0.9923, 0.4367, 0.8254], ["Si", 0.047, 0.5023, 0.613], ["O", 0.5239, 0.8012, 0.8573], ["N", 0.8882, 0.4162, 0.976], ["N", 0.4876, 0.9705, 0.4951], ["N", 0.7659, 0.5531, 0.8017], ["N", 0.4739, 0.2775, 0.7441], ["O", 0.5783, 0.5427, 0.5588], ["Al", 0.677, 0.2701, 0.5866], ["N", 0.5043, 0.6818, 0.665], ["Al", 0.4472, 0.7656, 0.6242], ["N", 0.5673, 0.3015, 0.6214], ["N", 0.1781, 0.1949, 0.5661], ["Al", 0.31, 0.7795, 0.7652], ["Al", 0.0646, 0.722, 0.5197], ["Al", 0.4747, 0.1917, 0.6366], ["Al", 0.3275, 0.2513, 0.5673], ["N", 0.3508, 0.4013, 0.5768], ["Al", 0.7882, 0.8344, 0.8611], ["N", 0.3308, 0.7904, 0.4947], ["O", 0.6715, 0.402, 0.8376], ["N", 0.5062, 0.683, 0.9466], ["Si", 0.2545, 0.5799, 0.7581], ["Al", 0.5157, 0.1119, 0.5215], ["N", 0.9724, 0.6134, 0.5986], ["N", 0.0253, 0.2768, 0.7767], ["N", 0.2504, 0.2998, 0.9175], ["Al", 0.7066, 0.4994, 0.5828], ["N", 0.4164, 0.0261, 0.7166], ["N", 0.5072, 0.4086, 0.912], ["Al", 0.3778, 0.1665, 0.7257], ["Al", 0.5727, 0.5297, 0.928], ["Al", 0.2928, 0.159, 0.9194], ["Al", 0.4615, 0.4637, 0.5432], ["N", 0.7696, 0.1196, 0.7249], ["O", 0.053, 0.5249, 0.66], ["Al", 0.3698, 0.6336, 0.9252], ["Al", 0.1148, 0.7524, 0.9103], ["O", 0.7605, 0.6264, 0.5639], ["N", 0.6218, 0.2143, 0.8818], ["Al", 0.3713, 0.7089, 0.5368], ["O", 0.6298, 0.6865, 0.7501], ["N", 0.9954, 0.0387, 0.8546], ["Si", 0.6027, 0.4009, 0.6551], ["N", 0.5918, 0.1645, 0.4724], ["Al", 0.6504, 0.7082, 0.9247], ["N", 0.3206, 0.516, 0.9511], ["N", 0.9645, 0.2386, 0.5328], ["N", 0.7446, 0.9732, 0.6235], ["N", 0.4409, 0.3283, 0.8281], ["Al", 0.289, 0.4641, 0.6254], ["N", 0.3871, 0.1842, 0.5251], ["Si", 0.7646, 0.1602, 0.961], ["N", 0.8805, 0.5978, 0.8713], ["Al", 0.1284, 0.7683, 0.7011], ["N", 0.9822, 0.1113, 0.5932], ["N", 0.9369, 0.8162, 0.8675], ["N", 0.8684, 0.7911, 0.6062], ["Al", 0.771, 0.2598, 0.7116], ["N", 0.027, 0.3961, 0.9092], ["O", 0.3517, 0.7146, 0.5898], ["O", 0.5778, 0.9872, 0.5638], ["N", 0.7831, 0.3737, 0.5678], ["Si", 0.4796, 0.2417, 0.7912], ["Al", 0.2399, 0.6117, 0.8507], ["N", 0.9846, 0.4781, 0.7471], ["N", 0.5224, 0.3985, 0.4999], ["N", 0.8328, 0.0349, 0.7926], ["Si", 0.1362, 0.0785, 0.695], ["N", 0.153, 0.7704, 0.5573], ["Al", 0.6055, 0.089, 0.8492], ["N", 0.6217, 0.6093, 0.8827], ["N", 0.2361, 0.0389, 0.9469], ["N", 0.501, 0.4607, 0.6879], ["O", 0.9096, 0.2966, 0.7032], ["Si", 0.429, 0.5807, 0.6861], ["O", 0.3658, 0.1553, 0.6039], ["N", 0.7037, 0.8119, 0.5132], ["N", 0.6273, 0.1922, 0.9658], ["O", 0.8012, 0.4096, 0.8958], ["N", 0.4466, 0.8227, 0.7747], ["O", 0.2734, 0.0084, 0.4755], ["Al", 0.5314, 0.8872, 0.8127], ["Si", 0.1177, 0.117, 0.6053], ["N", 0.3592, 0.9007, 0.6393], ["N", 0.4738, 0.0061, 0.8406], ["N", 0.9223, 0.747, 0.529], ["Al", 0.3426, 0.0128, 0.5963], ["O", 0.4027, 0.3447, 0.9869], ["Si", 0.1097, 0.2687, 0.5274], ["O", 0.0027, 0.3812, 0.6041], ["N", 0.1438, 0.6367, 0.7322], ["Al", 0.1679, 0.9171, 0.5545], ["N", 0.1843, 0.062, 0.7979], ["N", 0.1518, 0.77, 0.6437], ["Si", 0.1495, 0.3442, 0.8888], ["N", 0.0946, 0.6413, 0.8732], ["Si", 0.7557, 0.8358, 0.6291], ["O", 0.2214, 0.4511, 0.86], ["O", 0.1679, 0.9516, 0.6824], ["Al", 0.5483, 0.3473, 0.8657], ["Al", 0.9898, 0.7292, 0.6352], ["N", 0.8691, 0.2213, 0.8431], ["N", 0.105, 0.2585, 0.8515], ["O", 0.2538, 0.7213, 0.93], ["N", 0.3785, 0.6217, 0.7356], ["Al", 0.3345, 0.0647, 0.8251], ["Si", 0.8489, 0.7699, 0.7098], ["Al", 0.8362, 0.8692, 0.5291], ["N", 0.5208, 0.0461, 0.6376], ["N", 0.7457, 0.7733, 0.6752], ["Al", 0.9166, 0.5377, 0.7924], ["Al", 0.2626, 0.1072, 0.5175], ["N", 0.1563, 0.1879, 0.4864], ["N", 0.8508, 0.0117, 0.5431], ["N", 0.2427, 0.6727, 0.799], ["N", 0.9741, 0.7311, 0.6908], ["N", 0.1393, 0.8846, 0.8866], ["Si", 0.1221, 0.9537, 0.772], ["Al", 0.6946, 0.098, 0.7698], ["N", 0.1817, 0.5366, 0.5932], ["N", 0.3123, 0.9677, 0.5462], ["Si", 0.9835, 0.293, 0.8277], ["Al", 0.0939, 0.4193, 0.7818], ["Al", 0.2054, 0.6911, 0.598], ["Al", 0.4788, 0.9235, 0.8861], ["N", 0.6234, 0.9621, 0.7765], ["Al", 0.0006, 0.5073, 0.8749], ["N", 0.0756, 0.0054, 0.5232], ["O", 0.5145, 0.7508, 0.5405], ["O", 0.3831, 0.1487, 0.7876], ["N", 0.5784, 0.0135, 0.912], ["N", 0.2382, 0.4529, 0.779], ["Al", 0.1064, 0.7354, 0.7824], ["N", 0.746, 0.7833, 0.8119], ["Si", 0.6093, 0.9695, 0.6113], ["Al", 0.1262, 0.1113, 0.8481], ["Al", 0.6358, 0.6646, 0.5322], ["Si", 0.8983, 0.3655, 0.9291], ["Al", 0.123, 0.1654, 0.7624], ["Si", 0.6038, 0.7754, 0.6724], ["O", 0.847, 0.8888, 0.735], ["N", 0.3783, 0.6266, 0.8721], ["Si", 0.8685, 0.0776, 0.8391], ["O", 0.6291, 0.6216, 0.4812], ["O", 0.3421, 0.5614, 0.5317], ["N", 0.1839, 0.8441, 0.7466], ["Al", 0.7627, 0.9028, 0.7804], ["Si", 0.2418, 0.4715, 0.5513], ["N", 0.7985, 0.3462, 0.7667], ["O", 0.5964, 0.4412, 0.7644], ["N", 0.1317, 0.1528, 0.6532], ["Al", 0.8881, 0.0395, 0.7401], ["N", 0.1816, 0.987, 0.6043], ["Si", 0.354, 0.9242, 0.5003], ["N", 0.0453, 0.0445, 0.7362], ["Si", 0.5524, 0.3769, 0.7244], ["Si", 0.0354, 0.9064, 0.8529], ["N", 0.2587, 0.079, 0.8727], ["O", 0.4336, 0.1784, 0.9281], ["Al", 0.4966, 0.676, 0.766], ["Al", 0.8371, 0.0566, 0.5959], ["O", 0.6067, 0.2218, 0.5436], ["Al", 0.7474, 0.5319, 0.861], ["O", 0.8322, 0.6826, 0.7457], ["O", 0.3822, 0.2171, 0.6752], ["Si", 0.9704, 0.0821, 0.5418], ["Si", 0.8824, 0.6873, 0.5717], ["Si", 0.7077, 0.4269, 0.7893], ["Al", 0.3149, 0.4039, 0.8222], ["Al", 0.5105, 0.9313, 0.7413], ["N", 0.6571, 0.3359, 0.695], ["O", 0.328, 0.5704, 0.6559], ["N", 0.1578, 0.3959, 0.5251], ["N", 0.7792, 0.0241, 0.9513], ["O", 0.7919, 0.1927, 0.6035], ["O", 0.9896, 0.6614, 0.8043], ["N", 0.721, 0.83, 0.9103], ["Al", 0.3723, 0.3807, 0.9349], ["Si", 0.2231, 0.7761, 0.9714], ["O", 0.6019, 0.1766, 0.8024], ["Al", 0.029, 0.571, 0.7064], ["N", 0.3238, 0.8327, 0.9963], ["Al", 0.5745, 0.881, 0.5261], ["Al", 0.8375, 0.3205, 0.5214], ["O", 0.6766, 0.49, 0.6321], ["O", 0.5179, 0.6206, 0.8117], ["Si", 0.9673, 0.6895, 0.8528], ["N", 0.7402, 0.3156, 0.4848]]}, "structure_after_r2scan": {"lattice_angstrom": [[12.272, 0.0, 0.0], [0.0, 12.272, 0.0], [0.0, 0.0, 34.188]], "sites_fractional": [["Ga", 0.1123, 0.0162, 0.4692], ["Ga", 0.2299, 0.249, 0.4485], ["Ga", 0.039, 0.5559, 0.4428], ["Ga", 0.2438, 0.7182, 0.4531], ["Ga", 0.5216, 0.0319, 0.4439], ["Ga", 0.7245, 0.2085, 0.4407], ["Ga", 0.5536, 0.4851, 0.4578], ["Ga", 0.7022, 0.7346, 0.4592], ["Sb", 0.1219, 0.3871, 0.4042], ["Sb", 0.3686, 0.1327, 0.4039], ["Sb", 0.135, 0.8758, 0.408], ["Sb", 0.3883, 0.6061, 0.4095], ["Sb", 0.632, 0.3728, 0.3977], ["Sb", 0.8874, 0.1044, 0.4089], ["Sb", 0.6232, 0.8757, 0.4045], ["Sb", 0.861, 0.637, 0.4108], ["Ga", 0.9923, 0.245, 0.3618], ["Ga", 0.2493, 0.9999, 0.3596], ["Ga", 0.9967, 0.7558, 0.363], ["Ga", 0.2584, 0.5034, 0.3598], ["Ga", 0.4955, 0.2509, 0.3583], ["Ga", 0.7565, 0.9991, 0.3602], ["Ga", 0.4939, 0.7446, 0.3616], ["Ga", 0.7572, 0.5063, 0.3592], ["Sb", 0.125, 0.125, 0.3141], ["Sb", 0.375, 0.375, 0.3141], ["Sb", 0.125, 0.625, 0.3141], ["Sb", 0.375, 0.875, 0.3141], ["Sb", 0.625, 0.125, 0.3141], ["Sb", 0.875, 0.375, 0.3141], ["Sb", 0.625, 0.625, 0.3141], ["Sb", 0.875, 0.875, 0.3141], ["Ga", 0.0, 0.0, 0.2692], ["Ga", 0.25, 0.25, 0.2692], ["Ga", 0.0, 0.5, 0.2692], ["Ga", 0.25, 0.75, 0.2692], ["Ga", 0.5, 0.0, 0.2692], ["Ga", 0.75, 0.25, 0.2692], ["Ga", 0.5, 0.5, 0.2692], ["Ga", 0.75, 0.75, 0.2692], ["Sb", 0.125, 0.375, 0.2243], ["Sb", 0.375, 0.125, 0.2243], ["Sb", 0.125, 0.875, 0.2243], ["Sb", 0.375, 0.625, 0.2243], ["Sb", 0.625, 0.375, 0.2243], ["Sb", 0.875, 0.125, 0.2243], ["Sb", 0.625, 0.875, 0.2243], ["Sb", 0.875, 0.625, 0.2243], ["Ga", 0.0, 0.25, 0.1795], ["Ga", 0.25, 0.0, 0.1795], ["Ga", 0.0, 0.75, 0.1795], ["Ga", 0.25, 0.5, 0.1795], ["Ga", 0.5, 0.25, 0.1795], ["Ga", 0.75, 0.0, 0.1795], ["Ga", 0.5, 0.75, 0.1795], ["Ga", 0.75, 0.5, 0.1795], ["Sb", 0.125, 0.125, 0.1346], ["Sb", 0.375, 0.375, 0.1346], ["Sb", 0.125, 0.625, 0.1346], ["Sb", 0.375, 0.875, 0.1346], ["Sb", 0.625, 0.125, 0.1346], ["Sb", 0.875, 0.375, 0.1346], ["Sb", 0.625, 0.625, 0.1346], ["Sb", 0.875, 0.875, 0.1346], ["Ga", 0.9911, 0.0113, 0.0899], ["Ga", 0.2571, 0.2389, 0.0873], ["Ga", 0.0043, 0.5011, 0.0878], ["Ga", 0.246, 0.7518, 0.0894], ["Ga", 0.5084, 0.9903, 0.0871], ["Ga", 0.7472, 0.2531, 0.0884], ["Ga", 0.5082, 0.494, 0.0911], ["Ga", 0.7465, 0.7471, 0.0867], ["Sb", 0.1421, 0.3791, 0.043], ["Sb", 0.3878, 0.1135, 0.0416], ["Sb", 0.1268, 0.8971, 0.0493], ["Sb", 0.38, 0.6166, 0.0496], ["Sb", 0.6371, 0.3868, 0.0427], ["Sb", 0.8626, 0.1344, 0.0371], ["Sb", 0.6257, 0.8639, 0.0361], ["Sb", 0.8839, 0.6337, 0.0421], ["Ga", 0.9615, 0.3151, 0.0101], ["Ga", 0.2735, 0.9756, 0.9952], ["Ga", 0.9826, 0.7999, 0.0038], ["Ga", 0.3124, 0.4603, 0.0009], ["Ga", 0.5216, 0.2463, 0.0011], ["Ga", 0.8162, 0.92, 0.9935], ["Ga", 0.4652, 0.7401, 0.9937], ["Ga", 0.7768, 0.5009, 0.9934], ["N", 0.2143, 0.1551, 0.7211], ["Al", 0.2378, 0.2256, 0.6717], ["Si", 0.7091, 0.9484, 0.912], ["Si", 0.2106, 0.8781, 0.6415], ["Si", 0.6072, 0.277, 0.4978], ["Al", 0.9114, 0.2553, 0.5893], ["Si", 0.2392, 0.9455, 0.9029], ["Si", 0.5584, 0.1324, 0.9237], ["O", 0.3509, 0.8749, 0.9043], ["O", 0.6918, 0.5611, 0.953], ["O", 0.2235, 0.3463, 0.6501], ["Si", 0.5019, 0.6395, 0.8558], ["N", 0.7514, 0.9877, 0.8631], ["Al", 0.7668, 0.247, 0.8812], ["N", 0.5452, 0.8597, 0.6937], ["Si", 0.9192, 0.3261, 0.746], ["N", 0.8383, 0.2188, 0.9311], ["N", 0.6012, 0.8014, 0.6207], ["Si", 0.7285, 0.655, 0.7792], ["N", 0.0836, 0.7572, 0.9647], ["N", 0.062, 0.8474, 0.8044], ["N", 0.1168, 0.648, 0.4738], ["Si", 0.452, 0.9459, 0.6734], ["N", 0.9876, 0.415, 0.8251], ["Si", 0.0442, 0.4814, 0.6125], ["O", 0.5201, 0.7806, 0.8564], ["N", 0.8867, 0.4047, 0.9749], ["N", 0.4892, 0.9597, 0.494], ["N", 0.7611, 0.5306, 0.8006], ["N", 0.4732, 0.2537, 0.7436], ["O", 0.5749, 0.5268, 0.5575], ["Al", 0.6744, 0.2521, 0.5854], ["N", 0.5033, 0.658, 0.6656], ["Al", 0.446, 0.7414, 0.6252], ["N", 0.5637, 0.2797, 0.62], ["N", 0.1765, 0.1748, 0.5651], ["Al", 0.3044, 0.7603, 0.767], ["Al", 0.0671, 0.7039, 0.5195], ["Al", 0.472, 0.1706, 0.6368], ["Al", 0.3265, 0.2344, 0.5674], ["N", 0.3485, 0.3848, 0.5756], ["Al", 0.7838, 0.8139, 0.8605], ["N", 0.3328, 0.7786, 0.4916], ["O", 0.6662, 0.3805, 0.8366], ["N", 0.5023, 0.6658, 0.945], ["Si", 0.2517, 0.5566, 0.7578], ["Al", 0.5103, 0.1022, 0.5188], ["N", 0.9724, 0.5933, 0.597], ["N", 0.0202, 0.2549, 0.7763], ["N", 0.25, 0.281, 0.9155], ["Al", 0.7029, 0.4821, 0.5819], ["N", 0.4127, 0.0035, 0.7158], ["N", 0.5039, 0.3896, 0.9111], ["Al", 0.3748, 0.1434, 0.7265], ["Al", 0.5684, 0.511, 0.9275], ["Al", 0.2903, 0.1399, 0.9187], ["Al", 0.457, 0.4501, 0.5422], ["N", 0.7636, 0.0956, 0.7238], ["O", 0.0475, 0.505, 0.6593], ["Al", 0.3656, 0.6175, 0.9246], ["Al", 0.111, 0.7336, 0.9104], ["O", 0.7582, 0.6089, 0.5627], ["N", 0.6195, 0.1939, 0.8817], ["Al", 0.3545, 0.6981, 0.537], ["O", 0.6254, 0.6655, 0.7491], ["N", 0.9933, 0.0187, 0.8527], ["Si", 0.5991, 0.3783, 0.6544], ["N", 0.5893, 0.1563, 0.4692], ["Al", 0.6476, 0.6885, 0.9244], ["N", 0.3163, 0.4978, 0.9494], ["N", 0.9618, 0.2192, 0.5321], ["N", 0.7425, 0.9514, 0.6227], ["N", 0.4367, 0.3046, 0.8277], ["Al", 0.2875, 0.4438, 0.6251], ["N", 0.3817, 0.1721, 0.5233], ["Si", 0.762, 0.1419, 0.9613], ["N", 0.8766, 0.5765, 0.8692], ["Al", 0.1257, 0.7424, 0.7014], ["N", 0.9809, 0.0919, 0.5927], ["N", 0.9325, 0.7966, 0.8658], ["N", 0.8654, 0.7689, 0.6067], ["Al", 0.7658, 0.2375, 0.7131], ["N", 0.0231, 0.3746, 0.908], ["O", 0.3523, 0.6903, 0.5908], ["O", 0.5798, 0.9645, 0.564], ["N", 0.7793, 0.3564, 0.5667], ["Si", 0.4771, 0.2187, 0.7909], ["Al", 0.2353, 0.5909, 0.8511], ["N", 0.9793, 0.4559, 0.7472], ["N", 0.5188, 0.3851, 0.4983], ["N", 0.8292, 0.0134, 0.792], ["Si", 0.1335, 0.059, 0.6951], ["N", 0.1719, 0.7455, 0.5537], ["Al", 0.6024, 0.0664, 0.8505], ["N", 0.6179, 0.5897, 0.8818], ["N", 0.2317, 0.0214, 0.9458], ["N", 0.4965, 0.4364, 0.6866], ["O", 0.9047, 0.2744, 0.7033], ["Si", 0.426, 0.5576, 0.6866], ["O", 0.3632, 0.1371, 0.6033], ["N", 0.7014, 0.795, 0.5124], ["N", 0.6246, 0.1731, 0.9659], ["O", 0.7987, 0.3898, 0.8947], ["N", 0.4421, 0.8013, 0.7741], ["O", 0.2732, 0.9954, 0.4755], ["Al", 0.5277, 0.866, 0.8123], ["Si", 0.1172, 0.0961, 0.6052], ["N", 0.356, 0.8758, 0.6393], ["N", 0.4706, 0.9846, 0.8398], ["N", 0.9249, 0.73, 0.5294], ["Al", 0.3506, 0.9921, 0.5976], ["O", 0.3992, 0.33, 0.986], ["Si", 0.1066, 0.251, 0.5275], ["O", 0.9997, 0.3609, 0.6022], ["N", 0.1417, 0.612, 0.7311], ["Al", 0.1732, 0.8966, 0.5544], ["N", 0.1821, 0.0396, 0.7969], ["N", 0.1473, 0.7501, 0.6427], ["Si", 0.1466, 0.3244, 0.8881], ["N", 0.0902, 0.622, 0.8729], ["Si", 0.7526, 0.8137, 0.6297], ["O", 0.2161, 0.4316, 0.8589], ["O", 0.1679, 0.9342, 0.6817], ["Al", 0.5446, 0.3256, 0.8655], ["Al", 0.986, 0.7051, 0.6358], ["N", 0.8649, 0.1999, 0.843], ["N", 0.1041, 0.2386, 0.85], ["O", 0.2486, 0.702, 0.9306], ["N", 0.3758, 0.5966, 0.735], ["Al", 0.3328, 0.0432, 0.8245], ["Si", 0.847, 0.7478, 0.7103], ["Al", 0.8351, 0.85, 0.5286], ["N", 0.5108, 0.0209, 0.6351], ["N", 0.7439, 0.7506, 0.6754], ["Al", 0.9124, 0.5168, 0.7931], ["Al", 0.2585, 0.0906, 0.5193], ["N", 0.1516, 0.171, 0.4859], ["N", 0.8519, 0.9918, 0.5421], ["N", 0.2383, 0.65, 0.7984], ["N", 0.9713, 0.7082, 0.6907], ["N", 0.1367, 0.8641, 0.8852], ["Si", 0.1191, 0.9321, 0.7714], ["Al", 0.69, 0.0745, 0.7693], ["N", 0.1785, 0.5155, 0.5928], ["N", 0.316, 0.9511, 0.5461], ["Si", 0.9796, 0.2717, 0.8281], ["Al", 0.0893, 0.3969, 0.7821], ["Al", 0.206, 0.669, 0.599], ["Al", 0.475, 0.9027, 0.8858], ["N", 0.6197, 0.9383, 0.7754], ["Al", 0.9967, 0.4871, 0.8745], ["N", 0.0786, 0.9855, 0.5231], ["O", 0.5069, 0.7364, 0.5386], ["O", 0.3795, 0.1264, 0.7862], ["N", 0.5757, 0.9948, 0.9106], ["N", 0.2345, 0.4283, 0.7779], ["Al", 0.1021, 0.7134, 0.7822], ["N", 0.7419, 0.7612, 0.8113], ["Si", 0.6069, 0.9456, 0.6112], ["Al", 0.1244, 0.0908, 0.8474], ["Al", 0.6295, 0.6503, 0.532], ["Si", 0.8946, 0.3481, 0.9291], ["Al", 0.1195, 0.1442, 0.7626], ["Si", 0.6021, 0.7515, 0.6737], ["O", 0.8451, 0.8669, 0.7347], ["N", 0.3739, 0.6083, 0.8714], ["Si", 0.8648, 0.0562, 0.8386], ["O", 0.6273, 0.6082, 0.48], ["O", 0.3348, 0.5459, 0.5303], ["N", 0.1808, 0.8221, 0.7454], ["Al", 0.7591, 0.8808, 0.7803], ["Si", 0.2395, 0.4538, 0.5507], ["N", 0.7914, 0.3229, 0.7652], ["O", 0.593, 0.4212, 0.7628], ["N", 0.1303, 0.1323, 0.6528], ["Al", 0.8838, 0.0191, 0.7401], ["N", 0.1805, 0.9656, 0.6037], ["Si", 0.3561, 0.9114, 0.4995], ["N", 0.042, 0.0238, 0.7355], ["Si", 0.5494, 0.3541, 0.7236], ["Si", 0.0323, 0.8858, 0.8522], ["N", 0.2567, 0.0593, 0.8717], ["O", 0.431, 0.158, 0.9275], ["Al", 0.4924, 0.6537, 0.7658], ["Al", 0.8345, 0.0354, 0.5951], ["O", 0.6054, 0.2062, 0.5411], ["Al", 0.743, 0.5103, 0.861], ["O", 0.8274, 0.6598, 0.7453], ["O", 0.38, 0.1946, 0.6752], ["Si", 0.9711, 0.0618, 0.5418], ["Si", 0.8805, 0.6678, 0.5715], ["Si", 0.7023, 0.4049, 0.7888], ["Al", 0.3094, 0.3787, 0.8221], ["Al", 0.5068, 0.9088, 0.7409], ["N", 0.6537, 0.3128, 0.6938], ["O", 0.3259, 0.5502, 0.6554], ["N", 0.1582, 0.3773, 0.523], ["N", 0.7773, 0.0069, 0.9501], ["O", 0.7887, 0.1718, 0.6002], ["O", 0.9864, 0.6405, 0.8037], ["N", 0.7173, 0.8103, 0.9095], ["Al", 0.3696, 0.3623, 0.9342], ["Si", 0.2182, 0.7611, 0.9716], ["O", 0.5982, 0.1528, 0.8021], ["Al", 0.0249, 0.5471, 0.7067], ["N", 0.3224, 0.8202, 0.9936], ["Al", 0.5719, 0.8651, 0.5256], ["Al", 0.8358, 0.3046, 0.5209], ["O", 0.6713, 0.4683, 0.6309], ["O", 0.5142, 0.5997, 0.8114], ["Si", 0.9639, 0.6694, 0.8526], ["N", 0.7393, 0.3061, 0.4834]]}, "definitions": "The barrier for holes is the channel's valence edge less the insulator's, and that for electrons is the insulator's conduction edge less the channel's. By our own rule, the glass's valence edge passes over one filled level for every 20 anions, which in oxides usually puts it 0.2 to 0.7 eV under the highest, and with nitrogen can put it further. Its conduction edge passes over up to as many empty levels that are spread over fewer than ten atoms.", "run_times": ["r²SCAN and HSE06 on the channel's crystal in our DFT code (8 atoms): 64 s on 16 vCPUs (AMD EPYC).", "melt, quench and vibrations of the glass with PET-MAD, 6 runs (131 atoms): 1,250 to 4,583 s each on 4 vCPUs (AMD EPYC, Intel Xeon).", "r²SCAN relaxation of the glass in our DFT code, 6 runs (131 atoms): 103 to 404 s each on 16 vCPUs (AMD EPYC, Intel Xeon).", "levels of the glass in our DFT code, once with HSE06 and twice with dielectric-dependent PBE0, 6 runs (131 atoms): 139 to 274 s each on 16 vCPUs (AMD EPYC).", "melt and quench of the insulator on the channel with PET-MAD, 10 runs (300 atoms): 1,327 to 4,661 s each on 16 vCPUs (AMD EPYC).", "r²SCAN relaxation of the stack in our DFT code, 10 runs (300 atoms): 220 to 861 s each on 16 vCPUs (AMD EPYC, Intel Xeon)."]}